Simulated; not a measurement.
{"formula": "Tl3PbBr5", "space_group": "P4_1", "property": "electric field gradients and quadrupole couplings", "method": {"name": "r²SCAN+rVV10", "program": "dft", "known_error": "In our tests on 74 crystals, 83 quadrupole couplings of various elements lay typically 10% from the measured ones, and within 25% four times in five, though small ones can be far off."}, "notes": ["The gradients are for atoms at rest. Vzz is the tensor's principal value of largest size. A coupling is the size of eQVzz/h, for the isotope's tabulated quadrupole moment Q (Stone, IAEA, INDC(NDS)-0833, 2021). A site's number counts its element's sites in the structure's order.", "Spin–orbit coupling is left out, which can move the gradients at and beside Tl and Pb. In our tests it moved some heavy elements' by next to nothing, and Bi's in Bi₂Se₃ by over half.", "The remaining notes are on the crystal's structure and ground state.", "A real form can lie above another if it is made at high pressure or temperature. DFT can also misrank two forms, as r²SCAN puts rutile above anatase, and hcp Co above bcc.", "Without spin–orbit coupling, the gap in r²SCAN+rVV10 of a halide of Tl or Pb is typically about 10% too narrow.", "With spin–orbit coupling a gap in r²SCAN+rVV10 is usually too narrow, so it needn't be nearer the real one than the gap without."], "caution": "Some of these results are doubtful; see the notes after them.", "structure": {"cell": {"a": 8.702, "c": 15.297}, "sites": [["Tl", "4a", -0.0037, 0.1846, 0], ["Tl", "4a", 0.1216, 0.3127, 0.5833], ["Tl", "4a", 0.1805, 0.3611, 0.2652], ["Pb", "4a", 0.3025, 0.4941, 0.8457], ["Br", "4a", 0.011, 0.3336, 0.7996], ["Br", "4a", 0.0238, 0.8225, 0.9032], ["Br", "4a", 0.1738, 0.6519, 0.6725], ["Br", "4a", 0.1917, 0.4906, 0.0521], ["Br", "4a", 0.3607, 0.5139, 0.4547]], "relaxed_in": "r²SCAN+rVV10", "starting_structure": "a calculated one from the Materials Project"}, "values": {"sites": {"Tl1": {"Vzz_1e21_V_per_m2": 4.72, "asymmetry": 0.29}, "Tl2": {"Vzz_1e21_V_per_m2": 5.69, "asymmetry": 0.95}, "Tl3": {"Vzz_1e21_V_per_m2": -6.14, "asymmetry": 0.91}, "Pb": {"Vzz_1e21_V_per_m2": 7.25, "asymmetry": 0.34}, "Br1": {"Vzz_1e21_V_per_m2": 10.6, "asymmetry": 0.29, "Vzz_axis": "towards a neighbouring Pb", "isotope": "79Br", "quadrupole_coupling_size_MHz": 79.1, "highest_NQR_line_MHz": 40.1}, "Br2": {"Vzz_1e21_V_per_m2": -3.75, "asymmetry": 0.08, "Vzz_axis": "at right angles to c", "isotope": "79Br", "quadrupole_coupling_size_MHz": 28.0, "highest_NQR_line_MHz": 14.0}, "Br3": {"Vzz_1e21_V_per_m2": -6.62, "asymmetry": 0.86, "Vzz_axis": "towards a neighbouring Tl", "isotope": "79Br", "quadrupole_coupling_size_MHz": 49.4, "highest_NQR_line_MHz": 27.6}, "Br4": {"Vzz_1e21_V_per_m2": -4.47, "asymmetry": 0.43, "Vzz_axis": "at 15° to its shortest bond (to Tl)", "isotope": "79Br", "quadrupole_coupling_size_MHz": 33.4, "highest_NQR_line_MHz": 17.2}, "Br5": {"Vzz_1e21_V_per_m2": 11.8, "asymmetry": 0.61, "Vzz_axis": "towards a neighbouring Pb", "isotope": "79Br", "quadrupole_coupling_size_MHz": 88.0, "highest_NQR_line_MHz": 46.7}}}, "ground_state": {"method": "r²SCAN+rVV10", "program": "dft", "energy_above_hull_meV_per_atom": 7, "magnetic_order": "none"}, "notes_on_the_results": {"notes": ["By Löwdin's projections, Br1's p orbital along the axis of Vzz holds 1.72 electrons, and the two across it 1.81 each on average; Br3's p orbital along the axis of Vzz holds 1.81 electrons, and the two across it 1.77 each on average; Br5's p orbital along the axis of Vzz holds 1.71 electrons, and the two across it 1.84 each on average. These counts move charge from anions to cations, so they compare only between sites with like neighbours, and to about 0.03 electron. In our tests an imbalance of under 0.2 electron followed the gradient poorly.", "We haven't compared a gradient at Tl1, Tl2, Tl3 and Pb with measurement, so the known error doesn't cover it.", "Where the asymmetry is near 1, Vzz's sign and axis say little.", "The remaining notes are on the crystal's structure and ground state.", "The crystal lies 7 meV per atom above another structure of this formula, a measured one (COD 1527625) in space group P2_12_12_1.", "The ground state's band edges weren't searched for again with spin–orbit coupling, so its gap with that may be too wide."]}, "run_times": {"this_property": ["r²SCAN+rVV10 single point with electric field gradients (36 atoms, 36 k-points): 23 s on 16 vCPUs (AMD EPYC).", "r²SCAN+rVV10 single point (36 atoms, 36 k-points): 41 s on 16 vCPUs (AMD EPYC).", "Together these used 17 vCPU-minutes."]}}